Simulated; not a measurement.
{"formula": "Na3Ti2VO6", "space_group": "P-1", "property": "refractive index and optical absorption", "method": {"name": "r²SCAN+U by independent particles, moved to HSE06's gap, without excitons, local fields, phonons or spin–orbit coupling", "program": "dft", "known_error": "We have no test on magnets, and in our tests on 54 other crystals with direct gaps over 1.2 eV, it missed the refractive index measured below the gap by 3% on average."}, "notes": ["In a magnet one shift for all transitions is crude, and those within an ion's own shell, which colour many such crystals, are missing.", "HSE06 can hold up moments and open a false gap in a compound that is really a metal, as many with one d electron or a mixed valence are.", "The onsets share the error of HSE06's gap. In our tests on seven magnetic oxides of Ti or V, HSE06's gap was 0.9 to 2.2 eV wider than the measured one.", "The remaining notes are on the crystal's structure and ground state.", "In our tests on oxides, the gap in r²SCAN with a U missed measured ones by 0.5 eV on average, and was about as often too wide as too narrow.", "r²SCAN+U can choose the wrong magnetic order, or give one to a crystal that really has none.", "With a U, an order of the d orbitals can distort a crystal far more than it really does."], "caution": "The crystal's structure or ground state is in some doubt; see the notes after the results.", "values": {"refractive_index_at_long_wavelengths": 2.21, "electronic_permittivity": 4.95, "refractive_index_at_589_nm": 2.75, "refractive_index_at_589_nm_by_polarisation": {"at 35° from b": 1.99, "at 55° from c": 2.75, "at 4° from a": 3.51}, "birefringence_at_long_wavelengths": 0.488, "birefringence_at_589_nm": 1.52, "abbe_number": null, "onset_of_direct_absorption_at_1_per_μm_eV": 1.81, "onset_above_band_gap_eV": 0.03, "onset_of_direct_absorption_at_10_per_μm_eV": 1.93, "direct_absorption_at_589_nm_per_μm": 16, "efficiency_of_an_ideal_solar_cell_0.5_μm_thick_by_direct_absorption_percent": 26.2}, "structure": {"cell": {"a": 6.116, "b": 6.424, "c": 7.066, "alpha": 72.53, "beta": 77.51, "gamma": 89.98}, "sites": [["Na", "2i", 0.0818, 0.3288, 0.1726], ["Na", "2i", 0.2527, 0.9999, 0.4991], ["Na", "2i", 0.4173, 0.6652, 0.8264], ["Ti", "2i", 0.0788, 0.8216, 0.1754], ["Ti", "2i", 0.4168, 0.1714, 0.8269], ["V", "2i", 0.242, 0.5007, 0.4986], ["O", "2i", 0.0077, 0.7458, 0.4677], ["O", "2i", 0.1506, 0.9446, 0.8585], ["O", "2i", 0.1564, 0.3878, 0.8226], ["O", "2i", 0.319, 0.615, 0.1739], ["O", "2i", 0.3306, 0.0539, 0.1401], ["O", "2i", 0.4923, 0.2668, 0.53]], "relaxed_in": "r²SCAN+U (U = 1.4 eV on Ti and 1 eV on V)", "starting_structure": "a calculated one from the Alexandria database"}, "ground_state": {"method": "r²SCAN+U", "program": "dft", "energy_above_hull_meV_per_atom": 0, "magnetic_order": "antiferromagnetic", "kind_of_order_is_decided_in_this_method": false}, "notes_on_the_results": {"notes": ["Every transition is moved up by 0.74 eV, which makes the least direct gap 1.81 eV, as in HSE06. The band gap in HSE06 is 1.79 eV, and without phonons nothing is absorbed between the two.", "The transition across r²SCAN+U's least direct gap is weak: its Kane energy 2|p|²/m is 0.04 eV, as a mean over polarisations. No transition at that point up to 3.0 eV higher has a mean Kane energy of 1 eV.", "Some polarisation reaches 1 per μm at 1.81 eV, and at 2.11 eV all of them do, a spread of 0.30 eV. The first polarisation lies at 27° from a and the last at 33° from b, 89° apart.", "Up to 9 eV, the mean ε₂, smoothed by 0.1 eV, has 5 peaks, of which the lowest in energy and the most prominent are 5.6 at 2.4 eV, 1.5 at 3.2 eV, 3.0 at 6.1 eV and 6.7 at 8.7 eV.", "Light of 589 nm lies above the direct gap, so the index there is the real part of a complex one, which we haven't tested and which can change fast with the wavelength. The mean index doesn't rise from 656 nm to 486, where it is 2.70 and 1.76, so it has no Abbe number.", "The mean indices, the absorption, its onsets and the efficiency are from n and k averaged over the three principal polarisations, whose permittivities are the eigenvalues of the complex tensor. The electronic permittivity is the mean of those eigenvalues in the static limit, and so needn't be the mean index squared. At 589 nm the three polarisations have indices of 1.99, 2.76 and 3.51, and coefficients 4πk/λ of 0.94, 14 and 33 per μm. The onsets that are given for single polarisations are for linear ones, which needn't be these. Where the polarisations differ much, a real film or powder can be far from their mean, depending on its grains' size and orientation.", "Sunlight (AM1.5G) offers 20.0 mA/cm² above the band gap of 1.79 eV, of which a film 500 nm thick on a mirror, with no reflection at its front, absorbs 19.1. With only the radiative loss of a perfect absorber with that gap, a film's efficiency would be 26.2%.", "The remaining notes are on the crystal's structure and ground state.", "The crystal's relaxation began in space group C2/m with 12 atoms in the primitive cell, and didn't keep that symmetry.", "The lowest calculated mixture of competing phases rests on the fitted energy of V, with which that metal's compounds are usually off by 0.1 eV for each of its atoms, and seldom by over 0.3. Alloys and other metal-rich compounds of V are left out in r²SCAN+U, and one of them might lower the mixture.", "Against the structure on which the magnetic orders were first compared, the lowest one's relaxation shifts atoms by up to 0.08 Å."]}, "run_times": {"this_property": ["HSE06 single point with band energies (48 atoms, 18 k-points, bands at 10 k-points, spin-polarised): 3.2 min on 32 vCPUs (Intel Xeon).", "r²SCAN+U single point with independent-particle optics (48 atoms, 72 k-points, 382 bands, k·p interpolation between the k-points, spin-polarised): 5.6 min on 16 vCPUs (Intel Xeon).", "r²SCAN+U single point with independent-particle optics (48 atoms, 72 k-points, 1 k-point for the optics, 119 empty bands, spin-polarised): 3.4 min on 16 vCPUs (Intel Xeon).", "Together these used 4.1 vCPU-hours."]}}